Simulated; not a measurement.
{"formula": "NaHgPO4", "space_group": "Cmcm", "property": "band gap under pressure", "method": {"name": "r²SCAN, from cells of slightly less and more volume with the shape and atoms relaxed, at 0 K", "program": "dft", "known_error": "In our tests of r²SCAN on nine mostly stiff crystals without moments, the gap's dE/d ln V was on average 1.0 eV from the measured one and its dE/dP 7 meV per GPa, though a soft crystal's error per GPa can be many times that."}, "notes": ["The slopes leave out spin–orbit coupling, which can change them.", "The remaining notes are on the crystal's structure and ground state.", "The gap in r²SCAN is typically 20 to 30% too narrow, by our tests."], "caution": "Some of these results are doubtful; see the notes after them.", "structure": {"cell": {"a": 5.858, "b": 9.394, "c": 6.464}, "sites": [["Na", "4a", 0, 0, 0], ["Hg", "4c", 0, 0.3059, 0.25], ["P", "4c", 0, 0.6391, 0.25], ["O", "8f", 0, 0.254, 0.5645], ["O", "8g", 0.2151, 0.5468, 0.25]], "relaxed_in": "r²SCAN", "starting_structure": "a calculated one from the Materials Project"}, "values": {"gap_slope_with_pressure_meV_per_GPa": null, "gap_slope_with_log_volume_eV": null, "least_direct_gap_slope_with_log_volume_eV": -2.32, "hydrostatic_bulk_modulus_GPa": 67.1}, "ground_state": {"method": "r²SCAN", "program": "dft", "energy_above_hull_meV_per_atom": 0, "band_gap_eV": 2.2, "band_gap_with_spin_orbit_eV": 2.15, "magnetic_order": "none"}, "notes_on_the_results": {"notes": ["With 2% less and more volume (steps of 0.02 in ln V), and the shape and atoms relaxed, the pressure changes by +1.43 and −1.25 GPa, which is a bulk modulus of 67.1 GPa. Each 1% of volume changes a by 0.45%, b by 0.50% and c by 0.05%.", "The r²SCAN gap changes by −17 meV when squeezed and by −2 meV when stretched. Those make no single slope, as the top of the valence bands moves to another k-point when stretched. The squeezed side alone gives a dE/d ln V of 0.85 eV and the stretched side −0.11, and neither counts as a result.", "The least direct gap changes by +49 meV when squeezed and by −44 meV when stretched, so its dE/d ln V is −2.32 eV and its dE/dP is 34.6 meV per GPa."]}, "run_times": {"this_property": ["r²SCAN relaxation in a fixed cell, 5 runs (14 atoms, 240 k-points): from 6 s (2 steps) to 14 s (4 steps) on 16 vCPUs (AMD EPYC), summing to 50 s.", "r²SCAN relaxation in a fixed cell, 2 runs (14 atoms, 240 k-points): 24 s (5 steps) and 30 s (6 steps) on 4 vCPUs.", "r²SCAN relaxation in a fixed cell (14 atoms, 240 k-points, 6 steps): 4 s on one H100 GPU.", "r²SCAN single point with band energies, 3 runs (14 atoms): from 12 s (48 k-points, bands at 48 k-points) to 14 s (60 k-points, bands at 34 k-points) on 4 vCPUs (AMD EPYC), summing to 38 s.", "Together these used 19 vCPU-minutes and 4 s of an H100."]}}